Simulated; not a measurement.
{"formula": "InGa3N4", "space_group": "P3m1", "property": "point defect", "of": {"defect": "Ga on In's site"}, "method": {"name": "HSE06 supercell at one k-point, with the atoms held where r²SCAN left them after a search in PBEsol, and corrected for its size", "program": "VASP 6.6.1, with our DFT code for the band gap and the permittivities, and pydefect 0.10.1 for the correction"}, "notes": ["Charges from +2 to −2 were calculated, in a supercell of 72 atoms whose images lie 9.8 Å apart. There, at one mean-value k-point, away from Γ, VASP relaxed 16 defect structures with PBEsol, and then, with r²SCAN, the best at each charge that the defect held. A relaxation stops, often at its first step in the second functional, once it is predicted to gain under 4 meV more in the first or 8 meV in the second, and that gain is counted. One that runs out of steps may have up to 50 meV left. The size correction (after Kumagai and Oba) uses a static permittivity of 10.8 to 11.2 by axis.", "An electron that might trap itself beside it wasn't sought. Only the nearest neighbours are listed, so longer bonds may be left out."], "structure": {"cell": {"a": 3.267, "c": 10.718}, "sites": [["In", "1a", 0, 0, 0], ["Ga", "1a", 0, 0, 0.4997], ["Ga", "1b", "1/3", "2/3", 0.2605], ["Ga", "1b", "1/3", "2/3", 0.7387], ["N", "1a", 0, 0, 0.2031], ["N", "1a", 0, 0, 0.6814], ["N", "1b", "1/3", "2/3", 0.4422], ["N", "1b", "1/3", "2/3", 0.9181]], "relaxed_in": "r²SCAN", "starting_structure": "a calculated one from the Alexandria database"}, "values": {"host_band_gap_eV": 1.86, "stable_charges": [0], "transition_levels": []}, "ground_state": {"method": "r²SCAN", "program": "our DFT code", "energy_above_hull_meV_per_atom": 64, "magnetic_order": "none"}, "notes_on_the_results": {"notes": ["VASP then ran HSE06 on two of the defect's structures and on the perfect cell, with the atoms held. Those are the states that were stable in r²SCAN or might become so, and the hybrid hasn't tested any other charge. The valence-band top is the perfect cell's highest level, moved by r²SCAN's step from its k-point to the true top, and the gap of 1.9 eV is HSE06's by our DFT code.", "The defect is neutral at every Fermi level, with no level found in the gap. No positive state was found to be stable in the gap (though the crossing (+1/0) lies only 0.09 eV inside the valence band). No negative state was found to be stable in the gap.", "Counting from the valence-band top, the study from r²SCAN's energies, in the same gap, has no level in the gap.", "At a charge of 0, it has 4 N at 1.90 to 2.03 Å, where In had 4 N at 2.08 to 2.18 Å.", "The remaining notes are on the crystal's structure and ground state.", "At its size, the gap in r²SCAN is typically 20 to 40% too narrow, by our tests, and can be under half the real one."], "on_the_method": {"known_error": "This sort of defect wasn't checked systematically, but donors' levels deeper than 0.1 eV were 0.3 eV from measured ones on average, and anion vacancies' 0.5 eV."}}, "run_times": {"this_property": ["Our DFT code, r²SCAN single point (8 atoms, 144 k-points): 4 s on 4 vCPUs (AMD EPYC).", "Our DFT code, HSE06 single point (8 atoms, 192 k-points): 21 s on 16 vCPUs (AMD EPYC).", "Our DFT code, r²SCAN single point with band energies (8 atoms, 225 k-points, bands at 4 k-points): 5 s on 4 vCPUs (AMD EPYC).", "Our DFT code, r²SCAN DFPT Γ-point phonons, permittivity and Born charges with their ground state (8 atoms, 225 k-points, 972-point k-mesh for the density and further k-points of its own for the field's response): 68 s on 16 vCPUs (AMD EPYC).", "pydefect, finite-size charge corrections, 17 runs: 2 to 3 s each on 4 vCPUs (AMD EPYC), summing to 39 s.", "Its runs, timed or not, include those on the perfect crystal, and the semilocal search for the defect's structures."]}}